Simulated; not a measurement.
{"formula": "NiMoO4·H2O", "space_group": "C2/c", "property": "band gap", "method": {"name": "HSE06, without phonons or spin–orbit coupling", "program": "dft", "known_error": "In our tests on 44 magnetic insulators of 3d metals, HSE06 missed the measured gap, mostly an edge of absorption, by 0.7 eV on average, and was usually too wide."}, "notes": ["Excitations within a partly filled d shell can absorb light far below this gap.", "Coordinates of k are in the reciprocal axes of the conventional cell.", "The remaining notes are on the crystal's structure and ground state.", "r²SCAN+U can choose the wrong magnetic order, or give one to a crystal that really has none."], "values": {"band_gap_eV": 4.34, "gap_type": "direct", "valence_top_at": "zone-boundary point k = (0.5, 0.5, 0)", "conduction_bottom_at": "zone-boundary point k = (0.5, 0.5, 0)", "least_direct_gap_eV": 4.34, "sizes_of_the_largest_moments_within_atomic_spheres_μB": {"Ni": 1.71}}, "structure": {"cell": {"a": 7.071, "b": 8.534, "c": 7.778, "beta": 117.77}, "sites": [["Ni", "4a", 0, 0, 0], ["Mo", "4e", 0, 0.3193, 0.25], ["O", "4e", 0, 0.8806, 0.25], ["O", "8f", 0.1244, 0.2041, 0.1412], ["O", "8f", 0.202, 0.435, 0.4292], ["H", "8f", 0.1249, 0.1898, 0.8062]], "relaxed_in": "r²SCAN+U (U = 2.4 eV on Ni and 2.7 eV on Mo)", "starting_structure": "a calculated one from the Open Quantum Materials Database"}, "ground_state": {"method": "r²SCAN+U", "program": "dft", "energy_above_hull_meV_per_atom": 7, "band_gap_eV": 3.4, "magnetic_order": "antiferromagnetic"}, "run_times": {"this_property": ["HSE06 single point with band energies (18 atoms, 30 k-points, bands at 5 k-points, spin-polarised): 26 s on 16 vCPUs (AMD EPYC)."]}}